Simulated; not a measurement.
{"formula": "Mg3NiO4", "space_group": "Cmmm", "property": "phonon spectrum", "method": {"name": "harmonic phonons by finite displacements in r²SCAN+U", "program": "The DFT code for the forces and phonopy 4.13 for the interpolation, with our own scripts for the force constants and sums", "known_error": "In our tests of r²SCAN on magnetic insulators, mostly with a U, the highest optical frequency at Γ, without any longitudinal shift, was typically 1% from the measured one and at worst 35% (17 crystals), and the entropy, which lacks the spins' part, up to 22% too low (4)."}, "notes": ["The force constants are from frozen waves at 8 distinct wavevectors, on a superlattice that is at least 11 Å across.", "The LO–TO splitting is from Born charges and ε∞ found by perturbation theory with PBEsol+U, on the crystal as relaxed in PBEsol+U, with a U of 6.2 eV on Ni, so the longitudinal modes and the highest frequency are less sure than the rest.", "The optical frequencies at Γ are without the shift of the longitudinal modes.", "The sums over the modes are given whether or not the crystal survives to each temperature, and leave out anharmonicity, thermal expansion and the spins' part.", "An instability between the calculated wavevectors could be missed, as could a weak one to a uniform strain.", "The Debye temperature is that of a Debye spectrum with the same mean frequency, and can lie far from the usual one, which rests on the sound waves.", "The dispersion's lines are in the reciprocal axes of the conventional cell, and run from Γ up to the wave that doubles the primitive cell. A point with * is interpolated, which is least sure for the lowest branches, and can make a real mode imaginary. At ζ = 0 the longitudinal modes have their shift for that direction.", "Wavevectors q are in the reciprocal axes of the conventional cell. After ≡ comes the shortest equivalent one.", "The remaining notes are on the crystal's structure and ground state.", "In our tests on oxides of divalent Mn or Ni, the gap in r²SCAN with a U was mostly too narrow, by up to 1.8 eV.", "r²SCAN+U can choose the wrong magnetic order, or give one to a crystal that really has none."], "values": {"has_imaginary_modes": false, "highest_frequency_cm-1": 677, "optical_frequencies_at_gamma_cm-1": [219, 241, 244, 264, 277, 288, 362, 368, 368, 372, 378, 396, 404, 414, 448, 453, 477, 516, 547, 568, 584], "highest_longitudinal_frequency_at_gamma_cm-1": 675, "frequencies_at_zone_boundary_cm-1": {"q = (1/2, 1/2, 0)": [151, 154, 182, 182, 224, 245, 281, 318, 327, 334, 350, 392, 393, 396, 398, 412, 422, 440, 448, 452, 541, 560, 635, 677], "q = (1, 0, 0) ≡ (0, 1, 0)": [166, 171, 202, 208, 222, 253, 269, 310, 331, 335, 354, 374, 379, 418, 421, 425, 425, 428, 459, 461, 560, 571, 589, 628], "q = (1, 0, 1/2)": [204, 209, 224, 263, 273, 283, 287, 293, 362, 366, 367, 368, 381, 401, 448, 449, 451, 460, 494, 517, 539, 546, 568, 585], "q = (1/2, 1/2, 1/2)": [206, 222, 230, 274, 283, 319, 326, 335, 344, 401, 408, 415, 419, 423, 438, 443, 446, 449, 450, 456, 544, 545, 555, 566], "q = (0, 0, 1/2)": [209, 222, 260, 267, 305, 319, 339, 340, 375, 376, 378, 381, 406, 418, 449, 459, 460, 463, 481, 486, 502, 503, 566, 590]}, "dispersion_cm-1": {"(ζ, 0, 0)": {"ζ = 0": [0, 0, 0, 219, 241, 244, 264, 277, 288, 362, 368, 368, 372, 378, 404, 414, 447, 453, 473, 516, 547, 568, 584, 674], "ζ = 1/4*": [67, 77, 120, 214, 241, 245, 261, 284, 284, 364, 373, 377, 383, 384, 399, 416, 446, 448, 462, 478, 533, 592, 599, 672], "ζ = 1/2*": [130, 147, 200, 204, 234, 238, 254, 283, 335, 339, 388, 389, 398, 401, 402, 407, 416, 426, 426, 494, 513, 600, 618, 659], "ζ = 3/4*": [164, 187, 193, 215, 218, 242, 283, 289, 313, 355, 367, 378, 392, 406, 412, 415, 419, 423, 440, 486, 527, 584, 621, 631], "ζ = 1": [166, 171, 202, 208, 222, 253, 269, 310, 331, 335, 354, 374, 379, 418, 421, 425, 425, 428, 459, 461, 560, 571, 589, 628]}, "(0, ζ, 0)": {"ζ = 0": [0, 0, 0, 219, 241, 245, 264, 277, 288, 362, 368, 368, 372, 382, 396, 404, 448, 453, 477, 514, 547, 568, 584, 675], "ζ = 1/4*": [60, 60, 88, 217, 239, 246, 263, 276, 285, 364, 373, 376, 381, 388, 398, 407, 446, 451, 464, 500, 547, 571, 590, 671], "ζ = 1/2*": [112, 112, 165, 213, 231, 254, 268, 274, 275, 368, 376, 380, 399, 412, 413, 414, 432, 441, 445, 468, 551, 573, 595, 659], "ζ = 3/4*": [151, 152, 209, 211, 215, 261, 271, 285, 288, 369, 372, 378, 381, 415, 419, 430, 432, 436, 446, 448, 562, 566, 593, 639], "ζ = 1": [166, 171, 202, 208, 222, 253, 269, 310, 331, 335, 354, 374, 379, 418, 421, 425, 425, 428, 459, 461, 560, 571, 589, 628]}, "(0, 0, ζ)": {"ζ = 0": [0, 0, 0, 219, 241, 244, 264, 277, 288, 362, 368, 368, 372, 378, 396, 414, 448, 453, 477, 516, 547, 568, 584, 667], "ζ = 1/8*": [69, 78, 122, 236, 243, 247, 267, 293, 314, 373, 375, 378, 389, 390, 396, 416, 441, 462, 468, 502, 538, 562, 577, 664], "ζ = 1/4*": [133, 150, 209, 250, 257, 278, 287, 328, 363, 375, 383, 393, 402, 411, 423, 424, 442, 443, 466, 495, 515, 544, 557, 652], "ζ = 3/8*": [186, 203, 248, 261, 284, 297, 345, 359, 362, 374, 377, 390, 414, 421, 427, 431, 439, 474, 482, 491, 511, 520, 537, 624], "ζ = 1/2": [209, 222, 260, 267, 305, 319, 339, 340, 375, 376, 378, 381, 406, 418, 449, 459, 460, 463, 481, 486, 502, 503, 566, 590]}}, "density_of_states": {"bin_width_cm-1": 40, "percent_of_modes": [0, 0, 1, 2, 4, 8, 8, 8, 6, 15, 18, 11, 3, 6, 5, 3, 2]}, "mean_frequency_cm-1": 383, "mean_frequency_by_element_cm-1": {"Mg": 351, "Ni": 230, "O": 446}, "debye_temperature_of_the_mean_frequency_K": 735, "widest_gap_cm-1": 0, "zero_point_energy_meV_per_atom": 71.3, "vibrational_free_energy_meV_per_atom": {"50 K": 71, "100 K": 71, "200 K": 66, "298 K": 54, "600 K": -17, "1000 K": -166}, "vibrational_entropy_J_per_K_mol_atoms": {"50 K": 0.2, "100 K": 1.7, "200 K": 8.1, "298 K": 14.6, "600 K": 29.5, "1000 K": 41.7}, "isochoric_heat_capacity_J_per_K_mol_atoms": {"50 K": 0.7, "100 K": 4.7, "200 K": 13.9, "298 K": 18.7, "600 K": 23.1, "1000 K": 24.3}, "isochoric_specific_heat_at_298_K_J_per_g_K": 0.765, "mean_on_site_force_constant_N_per_m": {"Mg": 191, "Ni": 205, "O": 197}, "rms_displacement_along_one_axis_at_298_K_Å": {"Mg": 0.063, "Ni": 0.058, "O": 0.063}, "rms_displacement_along_one_axis_at_0_K_Å": {"Mg": 0.047, "Ni": 0.037, "O": 0.051}, "rms_displacement_by_axis_at_298_K_Å": {"Mg": {"a": 0.063, "b": 0.063, "c": 0.062}, "Ni": {"a": 0.058, "b": 0.058, "c": 0.058}, "O": {"a": 0.063, "b": 0.063, "c": 0.063}}}, "structure": {"cell": {"a": 5.927, "b": 8.39, "c": 2.973}, "sites": [["Mg", "2a", 0, 0, 0], ["Mg", "4f", 0.25, 0.25, 0.5], ["Ni", "2b", 0.5, 0, 0], ["O", "4h", 0.2478, 0, 0.5], ["O", "4i", 0, 0.2484, 0]], "relaxed_in": "r²SCAN+U (U = 2.4 eV on Ni)", "starting_structure": "a calculated one from the Open Quantum Materials Database"}, "ground_state": {"method": "r²SCAN+U", "program": "dft", "energy_above_hull_meV_per_atom": 8, "magnetic_order": "antiferromagnetic"}, "notes_on_the_results": {"notes": ["The zone's boundary is listed only where a wave doubles the cell. The softest mode there has 74% of its kinetic energy on Ni, 15% on O and 11% on Mg, and moves the atoms mostly along c. Ni moves furthest.", "The spectrum has no gap wider than 6 cm⁻¹.", "The forces are those of its calculated antiferromagnetic order at 0 K.", "The remaining notes are on the crystal's structure and ground state.", "The crystal lies 8 meV per atom above another structure of this formula, one from the Materials Project in space group Pm-3m."]}, "run_times": {"this_property": ["r²SCAN+U single point, 17 runs (16 atoms, 64 k-points, spin-polarised): 22 to 55 s each on 4 vCPUs (AMD EPYC), summing to 10 min.", "r²SCAN+U single point, 38 runs (spin-polarised): from 12 s (32 atoms, 32 k-points) to 50 s (64 atoms, 16 k-points) on 16 vCPUs, summing to 15 min.", "PBEsol+U single point, 2 runs (16 atoms, spin-polarised): 10 s (60 k-points) and 21 s (270 k-points) on 4 vCPUs (AMD EPYC).", "PBEsol+U relaxation (16 atoms, 60 k-points, spin-polarised, 5 steps): 14 s on 4 vCPUs (AMD EPYC).", "PBEsol+U single point with band energies (16 atoms, 270 k-points, bands at 96 k-points, spin-polarised): 13 s on 16 vCPUs (AMD EPYC).", "PBEsol+U single point with band energies (16 atoms, 270 k-points, bands at 16 k-points, spin-polarised): 17 s on 4 vCPUs (AMD EPYC).", "PBEsol+U DFPT permittivity and Born charges with their ground state (16 atoms, 60 k-points, 240-point k-mesh for the field's response in a reduced basis, spin-polarised): 1.9 min on 16 vCPUs (AMD EPYC).", "phonopy, phonon spectrum and thermal properties from given force constants (8 atoms): 2 s on 4 vCPUs (AMD EPYC).", "phonopy, phonon density of states from given force constants (8 atoms): 2 s on 4 vCPUs (AMD EPYC).", "phonopy, phonon dispersion from given force constants (8 atoms): 2 s on 4 vCPUs (AMD EPYC).", "Together these used 5.4 vCPU-hours."]}}